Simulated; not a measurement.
{"formula": "GeO2", "space_group": "P4_2/mnm", "property": "the elastic constants, and the bulk, shear and Young's moduli", "method": {"name": "small strains, starting from the crystal as relaxed in rev-vdW-DF2", "program": "VASP 6.6.1", "run_in": "rev-vdW-DF2", "as_run": ["VASP strained the relaxed crystal, in rev-vdW-DF2."], "by_quantity": ["bulk modulus: rev-vdW-DF2, Hill's mean"], "in_general": "The cell is strained slightly along each independent direction, its atoms are relaxed, and the elastic constants are read from the stresses, in the ground state's own method and magnetic order. The moduli are Hill's means for a dense polycrystal at 0 K. They say how a perfect crystal gives at first, and nothing of when it yields or breaks. Our DFT code, VASP or ABINIT gives the forces and stresses, and our own scripts fit the constants to them. Outside our DFT code they also relax the atoms, and they correct VASP's stress for its cutoff."}, "notes": ["VASP strained the relaxed crystal, in rev-vdW-DF2."], "values": {"bulk_modulus_in_GPa": 218, "shear_modulus_in_GPa": 127, "Young's_modulus_in_GPa": 318}, "structure": {"cell": {"a": 4.448, "c": 2.899}, "sites": [["Ge", "2a", 0, 0, 0], ["O", "4f", 0.3064, 0.3064, 0]], "relaxed_in": "rev-vdW-DF2", "starting_structure": "a measured one from the Crystallography Open Database"}, "notes_on_the_results": {"notes": ["Elastic constants in GPa (atoms relaxed under strains of about 1%, x along a and y in the plane of a and b): C₁₁ = 275, C₁₂ = 167, C₁₃ = 157, C₃₃ = 514, C₄₄ = 138, C₆₆ = 238.", "A polycrystal, by Hill's mean: bulk modulus 218 GPa, shear modulus 127 GPa, Young's modulus 318 GPa, Poisson's ratio 0.26."]}, "run_times": {"this_calculation": ["The learned potential PET-OMat, finite-difference Hessian to precondition DFT's relaxation, 5 runs (6 atoms): 7 to 13 s each on 4 vCPUs (AMD EPYC), summing to 51 s.", "VASP, rev-vdW-DF2 relaxation in a fixed cell for the elastic constants, 5 runs (6 atoms, 300 k-points): from 33 s (2 steps) to 2.6 min (4 steps) on 16 vCPUs, summing to 7.1 min.", "Together these used 1.9 vCPU-hours."]}}